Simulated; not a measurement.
{"formula": "NiHfTeO6", "space_group": "P-31c", "property": "electric field gradients and quadrupole couplings", "method": {"name": "r²SCAN+U (U = 2.4 eV on Ni)", "program": "our DFT code", "known_error": "In our tests on 74 crystals, none a known magnet or with a U, 83 quadrupole couplings lay typically 10% from the measured ones, but small ones can be far off, and in four salts with nearly degenerate d orbitals Fe's Mössbauer splittings were mostly 1.6 to 3 times too large."}, "notes": ["The gradients are for atoms at rest. Vzz is the tensor's principal value of largest size. A coupling is the size of eQVzz/h, for the isotope's tabulated quadrupole moment Q (Stone, IAEA, INDC(NDS)-0833, 2021).", "Spin–orbit coupling is left out, which can move the gradients at and beside Hf and Te. In our tests it moved some heavy elements' by next to nothing, and Bi's in Bi₂Se₃ by over half.", "The gradient at Ni is less sure than the known error says. In our repeats of gradients over 0.3 × 10²¹ V/m² that passed our other checks, our DFT code's and VASP's sizes differed by over a quarter at 17 of 48 sites of Ni and 12 of 44 of Ir, against 4% of all others.", "The gradients are those of the magnetic state, whose order, uneven filling of the orbitals or slight distortion can give a site a gradient or an asymmetry that the structure's symmetry forbids. Where it makes a site's atoms differ, the largest is given. An NQR line leaves out the hyperfine field of that order, which would split it.", "The remaining notes are on the crystal's structure and ground state.", "In our tests on oxides of divalent Mn or Ni, the gap in r²SCAN with a U was mostly too narrow, by up to 1.8 eV.", "r²SCAN+U can choose the wrong magnetic order, or give one to a crystal that really has none."], "values": {"sites": {"Ni": {"Vzz_1e21_V_per_m2": -0.31, "asymmetry": 0.0, "isotope": "61Ni", "quadrupole_coupling_size_MHz": 1.22, "highest_NQR_line_MHz": 0.609}, "Hf": {"Vzz_1e21_V_per_m2": 25.3, "asymmetry": 0.0, "isotope": "177Hf", "quadrupole_coupling_size_MHz": 2062, "highest_NQR_line_MHz": 442}, "Te": {"Vzz_1e21_V_per_m2": 2.49, "asymmetry": 0.0}, "O": {"Vzz_1e21_V_per_m2": 11.0, "asymmetry": 0.54, "Vzz_axis": "towards a neighbouring Te", "isotope": "17O", "quadrupole_coupling_size_MHz": 6.81, "highest_NQR_line_MHz": 1.94}}}, "structure": {"cell": {"a": 5.247, "c": 8.796}, "sites": [["Ni", "2b", 0, 0, 0], ["Hf", "2c", "1/3", "2/3", 0.25], ["Te", "2d", "2/3", "1/3", 0.25], ["O", "12i", 0.0222, 0.3596, 0.6305]], "relaxed_in": "r²SCAN+U (U = 2.4 eV on Ni)", "starting_structure": "a calculated one from the Alexandria database"}, "ground_state": {"method": "r²SCAN+U", "program": "our DFT code", "energy_above_hull_meV_per_atom": 129, "magnetic_order": "antiferromagnetic"}, "notes_on_the_results": {"notes": ["By Löwdin's projections, O's p orbital along the axis of Vzz holds 1.52 electrons, and the two across it 1.78 each on average. These counts move charge from anions to cations, so they compare only between sites with like neighbours, and to about 0.03 electron. In our tests such counts followed large changes of a gradient, but not always those of about 10%."]}, "run_times": {"this_property": ["Our DFT code, r²SCAN+U single point with electric field gradients (18 atoms, 245 k-points, spin-polarised): 28 s on 16 vCPUs (AMD EPYC).", "Our DFT code, r²SCAN+U single point (18 atoms, 245 k-points, spin-polarised): 34 s on 16 vCPUs (AMD EPYC).", "Together these used 17 vCPU-minutes."]}}